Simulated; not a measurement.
{"formula": "AgInSeS", "space_group": "I2_12_12_1", "property": "Seebeck coefficient against doping and temperature", "of": {"carriers": "holes"}, "method": {"name": "Boltzmann equation at a constant relaxation time, on r²SCAN's bands with spin–orbit coupling and without rVV10", "program": "The DFT code and BoltzTraP2 26.3.1", "known_error": "In our tests on 18 doped crystals with gaps under 1 eV in r²SCAN, it missed 76 measured coefficients by 24 μV/K in the median, and nine in ten by under 100."}, "notes": ["BoltzTraP2 interpolated the bands from 189 k-points that symmetry leaves distinct, and misses further points near the edges by about 1 meV.", "Each mass is that of one parabolic band with as many holes and the same conductivity or Seebeck coefficient. Those are of the holes alone, and count the undoped crystal's own among them.", "The values without an axis are for grains of all orientations side by side.", "While one sign of carrier conducts, the coefficient depends on how the relaxation time changes with energy, and not on its length. The second set of values has scattering in proportion to the density of states, which in doped crystals missed measurements by more, nearly always falling short, and sometimes had the wrong sign.", "Doping only moves the Fermi level in the static crystal's bands, which is crude at 10²¹ per cm³. Phonon drag and polarons are left out, and whether the crystal can be so doped or so heated isn't calculated.", "The remaining notes are on the crystal's structure and ground state.", "r²SCAN+rVV10 puts Cu's and Ag's filled d levels too high, so such a compound's gap is typically 0.6 to 1.1 eV too narrow, and can close."], "caution": "Some of these results are doubtful; see the notes after them.", "values": {"net_doping_per_cm3": [1e+18, 1e+19, 1e+20, 1e+21], "seebeck_coefficient_microvolt_per_K": {"300 K": [474, 286, 144, 65], "600 K": [621, 436, 255, 122], "900 K": [-79, 483, 327, 162]}, "seebeck_coefficient_with_scattering_by_density_of_states_microvolt_per_K": {"300 K": [364, 176, 50, 7], "600 K": [258, 303, 132, 27], "900 K": [-392, -156, 189, 62]}, "seebeck_coefficient_by_axis_microvolt_per_K": {"a": {"300 K": [519, 326, 162, 62], "600 K": [640, 456, 268, 126], "900 K": [-85, 494, 339, 170]}, "b": {"300 K": [509, 318, 160, 69], "600 K": [639, 454, 268, 123], "900 K": [-61, 493, 334, 161]}, "c": {"300 K": [437, 250, 118, 64], "600 K": [592, 406, 233, 115], "900 K": [-89, 463, 310, 152]}}, "conductivity_over_relaxation_time_1e18_per_ohm_m_s": {"300 K": [0.04, 0.39, 3.1, 22], "600 K": [0.028, 0.27, 2.5, 19], "900 K": [0.078, 0.21, 2.0, 16]}, "conductivity_over_relaxation_time_by_axis_1e18_per_ohm_m_s": {"a": {"300 K": [0.029, 0.29, 2.9, 22], "600 K": [0.026, 0.25, 2.5, 20], "900 K": [0.08, 0.21, 2.0, 17]}, "b": {"300 K": [0.029, 0.29, 2.8, 22], "600 K": [0.025, 0.25, 2.4, 19], "900 K": [0.072, 0.21, 1.9, 16]}, "c": {"300 K": [0.063, 0.57, 3.6, 21], "600 K": [0.032, 0.32, 2.7, 18], "900 K": [0.083, 0.22, 2.0, 15]}}, "undoped_seebeck_coefficient_microvolt_per_K": {"600 K": -424, "900 K": -292}, "undoped_seebeck_coefficient_with_scattering_by_density_of_states_microvolt_per_K": {"600 K": -530, "900 K": -337}, "undoped_seebeck_coefficient_by_axis_microvolt_per_K": {"a": {"600 K": -440, "900 K": -295}, "b": {"600 K": -422, "900 K": -286}, "c": {"600 K": -412, "900 K": -295}}, "undoped_conductivity_over_relaxation_time_1e18_per_ohm_m_s": {"600 K": 0.0075, "900 K": 0.12}, "undoped_conductivity_over_relaxation_time_by_axis_1e18_per_ohm_m_s": {"a": {"600 K": 0.0077, "900 K": 0.13}, "b": {"600 K": 0.0067, "900 K": 0.11}, "c": {"600 K": 0.0081, "900 K": 0.13}}, "undoped_carriers_of_each_sign_per_cm3": {"600 K": 3.1e+16, "900 K": 5.9e+17}, "fermi_level_below_the_valence_band_top_eV": {"300 K": [-0.07, -0.01, 0.07, 0.22], "600 K": [-0.23, -0.11, 0.02, 0.19], "900 K": [-0.41, -0.25, -0.06, 0.15]}, "conductivity_mass_in_electron_masses": {"300 K": [0.7, 0.73, 0.91, 1.3], "600 K": [1.0, 1.0, 1.1, 1.5], "900 K": [1.4, 1.4, 1.4, 1.7]}, "seebeck_mass_in_electron_masses": {"300 K": [0.86, 0.91, 1.2, 2.2], "600 K": [1.5, 1.5, 1.6, 2.3], "900 K": [1.9, 1.9, 2.0, 2.3]}, "highest_power_factor_over_relaxation_time_1e10_W_per_m_K2_s": {"300 K": 9.1, "600 K": 28, "900 K": 42}, "doping_at_that_power_factor_per_cm3": {"300 K": 1e+21, "600 K": 1e+21, "900 K": 1e+21}, "seebeck_coefficient_at_that_power_factor_microvolt_per_K": {"300 K": 65, "600 K": 122, "900 K": 162}, "with_a_coefficient_of_at_least_100_microvolt_per_K": {"highest_power_factor_over_relaxation_time_1e10_W_per_m_K2_s": {"300 K": 8.1}, "doping_at_that_power_factor_per_cm3": {"300 K": 3e+20}, "seebeck_coefficient_at_that_power_factor_microvolt_per_K": {"300 K": 100}}, "gap_of_these_bands_eV": 0.64}, "structure": {"cell": {"a": 5.875, "b": 6.081, "c": 11.544}, "sites": [["Ag", "4c", 0, 0.25, 0.1054], ["In", "4c", 0, 0.25, 0.6253], ["Se", "4a", 0.757, 0, 0.25], ["S", "4b", 0.25, 0.9792, 0]], "relaxed_in": "r²SCAN+rVV10", "starting_structure": "a calculated one from the Materials Project"}, "ground_state": {"method": "r²SCAN+rVV10", "program": "dft", "energy_above_hull_meV_per_atom": 5, "magnetic_order": "none"}, "notes_on_the_results": {"notes": ["The undoped crystal's own electrons and holes change the coefficient by 10 μV/K or more up to 10¹⁸ per cm³ at 600 K and up to 10¹⁹ at 900 K, and the second set's often at heavier doping and lower temperature too. Those values, of which some even have their sign reversed, hang on the gap, and on giving electrons and holes the same relaxation time. r²SCAN usually makes a gap too narrow. HSE06 gives these bands a gap of 1.23 eV.", "The bands have a gap of 0.64 eV, against a gap of 0.65 eV without spin–orbit coupling.", "Within 0.3 eV of their top, the valence bands have maxima at Γ (one valley), at Γ (one valley, 0.14 eV lower) and at Γ (one valley, 0.30 eV lower).", "The undoped values hang on the gap, and the coefficient above all on the assumption that electrons and holes have the same relaxation time. At 600 K they hold only for a perfect crystal, since a real one's defects can outnumber so few carriers. At 300 K the gap is too wide for the sums to give them.", "The highest power factor is sought among the dopings of 10¹⁷ to 10²¹ per cm³ that give the coefficient the carriers' own sign, and leave the Fermi level within 0.5 eV of the gap. At 300, 600 and 900 K it is still rising at one of those limits. At 300 K its coefficient is under 100 μV/K in size, so the carriers' own conduction of heat would leave a poor thermoelectric."]}, "run_times": {"this_property": ["r²SCAN single point, 2 runs (8 atoms): 9 s (48 k-points) and 16 s (200 k-points) on 4 vCPUs (AMD EPYC).", "r²SCAN single point with band energies, 2 runs (8 atoms, 128 k-points): 13 s (bands at 4 k-points) and 28 s (bands at 115 k-points) on 4 vCPUs (AMD EPYC).", "r²SCAN+SOC single point with band energies, 4 runs (8 atoms, 96 k-points): from 18 s (bands at 29 k-points) to 23 s (bands at 70 k-points) on 16 vCPUs (AMD EPYC), summing to 84 s.", "BoltzTraP2, band interpolation and Boltzmann transport (8 atoms, 10 bands, 189 irreducible k-points): 12 s on 4 vCPUs (AMD EPYC).", "BoltzTraP2, band interpolation and search for valleys (8 atoms, 10 bands, 189 irreducible k-points): 11 s on 4 vCPUs (AMD EPYC).", "Together these used 28 vCPU-minutes."]}}